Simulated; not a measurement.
{"formula": "FeInF3", "space_group": "I4/mcm", "property": "magnetic ground state among collinear orders", "method": {"name": "r²SCAN+U (U = 2.5 eV on Fe)", "program": "dft", "known_error": "On oxides and halides with a U in our tests, it told rightly whether a magnet has a net moment or is an antiferromagnet in 158 of 184, missed measured ordered moments by 0.3 μB on average, and gave an order to 10 of 11 that really have none. Its competing phases and elements may have used one too. Put on one zero, their energies agreed within 0.13 meV per atom in nine of ten, but about one magnetic run in fifty ended in another state."}, "notes": ["The moments are spins alone, and a site's is that within a sphere whose radius is about 0.4 of its atom's shortest bond.", "In our tests on five chlorides and bromides, the gap in r²SCAN with a U was up to 1.5 eV too narrow. We have tested no fluoride, whose gap may be several eV too narrow.", "With a U, an order of the d orbitals can distort a crystal far more than it really does."], "caution": "Some of these results are doubtful; see the notes after them.", "values": {"magnetic_order": "antiferromagnetic", "kind_of_order_is_decided_in_this_method": true, "net_moment_μB_per_formula_unit": 0.0, "site_moments_μB": {"Fe": [3.44, -3.44]}, "list_of_orders_from_another_structure_or_filling": [{"order": "the ground state's order (spins opposed in all of the Fe–Fe pairs at 4.15 Å and all at 4.24 Å)", "energy_meV_per_magnetic_atom": -32}, {"order": "spins opposed in all of the Fe–Fe pairs at 4.15 Å and none at 4.24 Å", "energy_meV_per_magnetic_atom": -24}, {"order": "spins opposed in half of the Fe–Fe pairs at 4.15 Å and all at 4.24 Å", "energy_meV_per_magnetic_atom": -21}, {"order": "spins opposed in half of the Fe–Fe pairs at 4.15 Å and none at 4.24 Å", "energy_meV_per_magnetic_atom": -12.7}, {"order": "parallel spins", "energy_meV_per_magnetic_atom": 0}]}, "structure": {"cell": {"a": 5.867, "c": 8.506}, "sites": [["Fe", "4d", 0, 0.5, 0], ["In", "4a", 0, 0, 0.25], ["F", "4b", 0, 0.5, 0.25], ["F", "8h", 0.2417, 0.7417, 0]], "relaxed_in": "r²SCAN+U (U = 2.5 eV on Fe)", "starting_structure": "a calculated one from the Open Quantum Materials Database"}, "ground_state": {"method": "r²SCAN+U", "program": "dft", "energy_above_hull_meV_per_atom": 70}, "notes_on_the_results": {"notes": ["By their coarse meshes of k-points, the list's energies can be several meV off.", "The runs in the list of orders had another structure, spin state or filling of the orbitals than the ground state, so their energies don't measure the coupling of its spins.", "The crystal's relaxation began in space group Fmmm with 10 atoms in the primitive cell, and ended within 0.03 Å of the higher symmetry of space group I4/mcm.", "Spins are opposed in all of the Fe–Fe pairs at 4.15 Å and in all at 4.25 Å. The spins form alternating (101) layers, 2.4 Å apart. The pairs that F bridges at over 140° are Fe–F–Fe at 4.15 Å (180°) and 4.25 Å (180°), all opposed.", "This is the lowest state found from seven collinear starts. The list's distances and energies, per Fe, are from rougher runs with fewer k-points, on the structure to which parallel spins first relaxed. With the two compared states relaxed and with the full k-points, this state lies 31 meV per Fe below parallel spins. The list leaves out further states, from −9.4 up.", "Parallel spins gain 22 meV per Fe by a distortion that changes the crystal's symmetry, to which an opposed order led, and the comparison allows for that.", "The electrons with a U may settle in several states, and this is the lowest that a search found in this cell. The orbitals with a U have less symmetry than the starting structure, and the atoms were free to follow."]}}